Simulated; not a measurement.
{"formula": "TaHSe2", "space_group": "R3m", "property": "band gap", "method": {"name": "HSE06, without phonons or spin–orbit coupling, but for the values that name the coupling", "program": "dft", "known_error": "In our tests on 150 semiconductors to which it gave 1 to 4 eV, HSE06 missed the measured gap by 0.3 eV on average, and was up to about 1 eV too narrow in ionic ones."}, "notes": ["HSE06's band edges were sought on its k-mesh, at points where the ground state's bands lie at or near their edges, and where its own levels pointed to a narrower gap. So a place that symmetry doesn't fix is usually taken from those bands, and is only rough.", "The change that spin–orbit coupling makes to the gap is from HSE06 made self-consistent with it.", "In our tests on 16 gaps under 4 eV, HSE06 with the coupling was 0.2 eV narrower than measured on average, and it can be 1 eV narrower in an ionic crystal.", "Coordinates of k are in the reciprocal axes of the conventional cell."], "values": {"band_gap_eV": 2.3, "gap_type": "indirect", "valence_top_at": "near k = (0.03, 0.03, 1.5)", "conduction_bottom_at": "near k = (0.18, 0.18, 0)", "least_direct_gap_eV": 2.63, "least_direct_gap_at": "zone-boundary point k = (0, 0, 1.5)", "band_gap_with_spin_orbit_eV": 2.16, "least_direct_gap_with_spin_orbit_eV": 2.54}, "structure": {"cell": {"a": 3.421, "c": 20.108}, "sites": [["Ta", "3a", 0, 0, 0], ["H", "3a", 0, 0, 0.3331], ["Se", "3a", 0, 0, 0.5798], ["Se", "3a", 0, 0, 0.7534]], "relaxed_in": "r²SCAN+rVV10", "starting_structure": "a calculated one from the Alexandria database"}, "ground_state": {"method": "r²SCAN+rVV10", "program": "dft", "energy_above_hull_meV_per_atom": 0, "band_gap_eV": 1.87, "band_gap_with_spin_orbit_eV": 1.75, "magnetic_order": "none"}, "run_times": {"this_property": ["HSE06 single point with band energies, 2 runs (4 atoms, bands at 4 k-points): 9 s (196 k-points) and 10 s (50 k-points) on 16 vCPUs (AMD EPYC).", "HSE06+SOC single point with band energies (4 atoms, 50 k-points, bands at 4 k-points): 34 s on 16 vCPUs (AMD EPYC).", "Together these used 14 vCPU-minutes."]}}